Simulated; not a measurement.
{"series": "Capture at the levels of Cr_Ga in crystalline InGaZnO₄, with Ga and Zn ordered in rows", "what_changes": "the charge", "about": "These values are gathered from the members' own records, and the series may have further members that aren't given here. A pair of members is compared in the methods that have both. The methods disagree on it if two put it in opposite orders, each by more than any stated margin, and it's otherwise too close to tell if one is within that margin. Signs are counted likewise. A percentage is null where the mean size is within the margin. Agreement between methods doesn't show that they're right.", "quantities": [{"quantity": "the level above the valence band, in eV", "methods_and_checks": ["DFT, in supercells of 120 to 224 sites, with the screened hybrid HSE06, r²SCAN with 1/ε∞ of exact exchange (DD-r²SCAN), the middle-range hybrid HISS and plain r²SCAN. Each has its own band edges and its own curves, along the line between the two charges' minima. A small v is a vacancy. HSE06's levels passed their lab check, missing 55 measured ones, mostly in Si, Ge and GaN, by 0.13 eV on average (10% of the gap), while HISS's and r²SCAN's failed it. HSE06's differences within a host missed by 0.14 eV, nearly their own mean size, its only three in oxides were about 0.4 eV too shallow, and no gate oxide or silicon nitride was checked."], "members": [{"member": "(+2/+1)", "note": "Its own record has further notes.", "HSE06": 0.44, "DD-r²SCAN": 0.64, "HISS": 0.49, "r²SCAN": 0.02}, {"member": "(+1/0)", "DD-r²SCAN": 2.24, "HISS": 2.12, "r²SCAN": 1.45}]}, {"quantity": "the mean of the two charges' relaxation energies, in eV", "methods_and_checks": ["DFT, in supercells of 120 to 224 sites, with the screened hybrid HSE06, r²SCAN with 1/ε∞ of exact exchange (DD-r²SCAN), the middle-range hybrid HISS and plain r²SCAN. Each has its own band edges and its own curves, along the line between the two charges' minima. A small v is a vacancy. These missed their lab check: 20 in HSE06, mostly in GaN, were too large by 0.17 eV on average (53% of their mean), as an offset and not a factor, though changes within a host were good to 28%."], "members": [{"member": "(+2/+1)", "note": "Its own record has further notes. r²SCAN's rests on an extended curve.", "HSE06": 1.05, "DD-r²SCAN": 1.11, "HISS": 1.2, "r²SCAN": 0.87}, {"member": "(+1/0)", "note": "r²SCAN's rests on an extended curve.", "HSE06": 1.34, "DD-r²SCAN": 1.44, "HISS": 1.51}]}, {"quantity": "the classical barrier to capturing an electron, in eV, where the level is in the gap and the curves give one under 2.5", "methods_and_checks": ["DFT, in supercells of 120 to 224 sites, with the screened hybrid HSE06, r²SCAN with 1/ε∞ of exact exchange (DD-r²SCAN), the middle-range hybrid HISS and plain r²SCAN. Each has its own band edges and its own curves, along the line between the two charges' minima. A small v is a vacancy. These missed their lab check: half of 16 in HSE06 were 0.12 to 2.3 eV where the measured activation energy is under 0.09, so a high one doesn't show that the real capture is slow."], "members": [{"member": "(+2/+1)", "note": "Its own record has further notes."}, {"member": "(+1/0)", "HSE06": 0.02, "DD-r²SCAN": 0.02, "HISS": 0.02}]}, {"quantity": "the classical barrier to capturing a hole, in eV, where the level is in the gap and the curves give one under 2.5", "methods_and_checks": ["DFT, in supercells of 120 to 224 sites, with the screened hybrid HSE06, r²SCAN with 1/ε∞ of exact exchange (DD-r²SCAN), the middle-range hybrid HISS and plain r²SCAN. Each has its own band edges and its own curves, along the line between the two charges' minima. A small v is a vacancy. These missed their lab check: half of 16 in HSE06 were 0.12 to 2.3 eV where the measured activation energy is under 0.09, so a high one doesn't show that the real capture is slow."], "members": [{"member": "(+2/+1)", "note": "Its own record has further notes. r²SCAN's rests on an extended curve.", "HSE06": 0.09, "DD-r²SCAN": 0.05}, {"member": "(+1/0)", "note": "r²SCAN's rests on an extended curve.", "HISS": 0.09, "r²SCAN": 0.03}]}]}